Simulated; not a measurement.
{"formula": "ZnGeP2", "space_group": "I-42d", "property": "relaxed structure and ground state", "method": {"name": "r²SCAN", "program": "dft", "in_general": "The crystal is relaxed with density functional theory in a plane-wave PAW code, using r²SCAN, a meta-GGA functional, with spin. DFT starts from a learned potential's guess (PET-MAD or PET-OMat) where that lies near the starting structure, and from the starting structure too where the guess goes far. A few collinear magnetic orders are tried wherever a moment survives, and the relaxation keeps the starting symmetry unless such an order lowers it. All this is at 0 K, for perfectly ordered crystals, without zero-point energy, spin–orbit coupling, a Hubbard U or long-range dispersion forces."}, "structure": {"cell": {"a": 5.447, "c": 10.73}, "sites": [["Zn", "4a", 0, 0, 0], ["Ge", "4b", 0, 0, 0.5], ["P", "8d", 0.2542, 0.25, 0.125]], "relaxed_in": "r²SCAN", "starting_structure": "a measured one from the Crystallography Open Database", "before_relaxation": {"space_group": "I-42d", "cell": {"a": 5.46, "c": 10.76}, "sites": [["Zn", "4a", 0, 0, 0], ["Ge", "4b", 0, 0, 0.5], ["P", "8d", 0.264, 0.25, 0.125]]}}, "values": {"volume_Å3_per_atom": 19.89, "density_g_per_cm3": 4.17, "formation_energy_eV_per_atom": -0.29, "cohesive_energy_eV_per_atom": 3.32, "band_gap_eV": 1.43, "least_direct_gap_eV": 1.63, "magnetic_order": "none"}, "measured": ["Measured at an unlisted temperature: a = 5.460 Å and c = 10.760 Å (Pfister, Acta Crystallographica 11, 221, 1958; COD 2310649). The relaxed volume is 0.8% smaller. In the measured cell, the relaxed fractional coordinates put every atom within 0.06 Å of its measured place."], "notes_on_the_results": {"notes": ["Relaxed ZnGeP₂: space group I-42d, 8 atoms in the primitive cell, 19.89 Å³ per atom, 4.17 g/cm³", "Neighbours: Zn has 4 P at 2.36 Å [ZnP₄ tetrahedron]. Ge has 4 P at 2.33 Å [GeP₄ tetrahedron]. P has 2 Ge at 2.33 Å and 2 Zn at 2.36 Å. The shortest Zn–Zn distance is 3.82 Å, Zn–Ge 3.82 Å and Ge–Ge 3.82 Å.", "Formation energy: −0.290 eV per atom, from hcp Zn (space group P6_3/mmc), Ge (space group Fd-3m) and black P (space group Cmce; measured enthalpies usually start from red P or else from white P, which lies higher).", "Magnetism: no moments survive from a start with parallel spins.", "Band gap (r²SCAN): 1.43 eV, indirect, from Γ to a point near k = (0.14, 0, 1). The least direct gap is 1.63 eV, at Γ. Here k is in the reciprocal axes of the conventional cell."]}, "run_times": {"this_calculation": ["r²SCAN single point, 2 runs (8 atoms): 7 s (245 k-points) and 15 s (75 k-points, spin-polarised) on 4 vCPUs (Intel Xeon).", "r²SCAN relaxation (8 atoms, 75 k-points, 4 steps): 15 s on 4 vCPUs (Intel Xeon).", "r²SCAN single point with band energies, 2 runs (8 atoms, 75 k-points): 6 s (bands at 16 k-points) and 13 s (bands at 62 k-points) on 4 vCPUs (Intel Xeon).", "Together these used 3.7 vCPU-minutes."]}}